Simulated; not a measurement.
{"formula": "Ru2Sb3P", "space_group": "Pm", "property": "Mössbauer parameters", "of": {"nucleus": "99Ru"}, "method": {"name": "r²SCAN", "program": "dft", "known_error": "In our tests its isomer shifts missed 11 measured ones by 0.06 mm/s on average, of a range of 1.9."}, "notes": ["The parameters are for atoms at rest. Velocities are for the γ ray of 89.4 keV. The coupling is eQVzz, for the excited level's tabulated quadrupole moment Q of +231 mb (Stone, IAEA, INDC(NDS)-0833, 2021). A site's number counts its element's sites in the structure's order.", "The isomer shift is against Ru metal, from the density at the nucleus by a straight line that is fitted to the measured shifts of 11 sites. Four of those are complex ions, which we calculated in salts of our own choice. We haven't compared this nucleus's calculated couplings with measured ones.", "Spin–orbit coupling is left out, which can move the gradients at and beside Sb. In our tests it moved some heavy elements' by next to nothing, and Bi's in Bi₂Se₃ by over half.", "Where the asymmetry is near 1, the signs and Vzz's axis say little."], "caution": "The crystal's structure or ground state is in some doubt; see the notes after the results.", "structure": {"cell": {"a": 5.785, "b": 3.141, "c": 6.535, "beta": 92.05}, "sites": [["Ru", "1a", 0, 0, 0], ["Ru", "1b", 0.4575, 0.5, 0.4652], ["Sb", "1a", 0.1529, 0, 0.6305], ["Sb", "1a", 0.7867, 0, 0.3438], ["Sb", "1b", 0.6365, 0.5, 0.8585], ["P", "1b", 0.2821, 0.5, 0.1288]], "relaxed_in": "r²SCAN", "starting_structure": "a calculated one from the Open Quantum Materials Database"}, "values": {"sites": {"Ru1": {"isomer_shift_mm_per_s": -0.46, "quadrupole_coupling_mm_per_s": -1.27, "Vzz_1e21_V_per_m2": -16.4, "asymmetry": 0.93, "Vzz_axis": "towards a neighbouring Sb"}, "Ru2": {"isomer_shift_mm_per_s": -0.49, "quadrupole_coupling_mm_per_s": 0.98, "Vzz_1e21_V_per_m2": 12.6, "asymmetry": 0.67, "Vzz_axis": "along b"}}, "mean_isomer_shift_mm_per_s": -0.47}, "ground_state": {"method": "r²SCAN", "program": "dft", "energy_above_hull_meV_per_atom": 88, "magnetic_order": "none"}, "notes_on_the_results": {"notes": ["By Löwdin's projections, Ru1's d orbitals hold 7.49 electrons, and dxy + dx²−y² − (dxz + dyz)/2 − dz² is −0.38, with z along the axis of Vzz; Ru2's d orbitals hold 7.54 electrons, and dxy + dx²−y² − (dxz + dyz)/2 − dz² is +0.19, with z along the axis of Vzz. These counts move charge from anions to cations, so they compare only between sites with like neighbours, and to about 0.03 electron. A positive imbalance makes Vzz more positive, but uneven p orbitals, which aren't counted, often outweigh it.", "The remaining notes are on the crystal's structure and ground state.", "In r²SCAN, a gap as narrow as this crystal's is often half the real one, or less."]}, "run_times": {"this_property": ["r²SCAN single point with electric field gradients (6 atoms, 756 k-points): 34 s on 4 vCPUs (AMD EPYC).", "r²SCAN single point (6 atoms, 756 k-points): 53 s on 4 vCPUs (AMD EPYC).", "Together these used 5.8 vCPU-minutes."]}}